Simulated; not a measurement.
{"formula": "Rb3K4NaCl8", "space_group": "R-3m", "property": "band gap", "method": {"name": "HSE06, without phonons or spin–orbit coupling, but for the values that name the coupling", "program": "dft"}, "notes": ["Whether the gap is direct is left open, since the calculated cell is nearly 4 copies of a smaller one, whose bands it folds together."], "values": {"band_gap_eV": 6.33, "gap_type": null, "least_direct_gap_eV": null, "band_gap_with_spin_orbit_eV": 6.29}, "structure": {"cell": {"a": 8.903, "c": 21.786}, "sites": [["Rb", "9d", 0.5, 0, 0.5], ["K", "3a", 0, 0, 0], ["K", "9e", 0.5, 0, 0], ["Na", "3b", 0, 0, 0.5], ["Cl", "6c", 0, 0, 0.2548], ["Cl", "18h", 0.1576, 0.8424, 0.5832]], "relaxed_in": "r²SCAN+rVV10", "starting_structure": "a calculated one from the Alexandria database"}, "ground_state": {"method": "r²SCAN+rVV10", "program": "dft", "energy_above_hull_meV_per_atom": 27, "band_gap_eV": 5.55, "magnetic_order": "none"}, "notes_on_the_results": {"notes": ["The gap with spin–orbit coupling is HSE06's, less the 0.04 eV that the coupling takes from the gap in r²SCAN on this structure."], "on_the_method": {"known_error": "In our tests on 19 halides to which it gave over 6 eV, HSE06 was 2 eV narrower than the measured gap on average."}}, "run_times": {"this_property": ["HSE06 single point with band energies (16 atoms, 16 k-points, bands at 2 k-points): 25 s on 16 vCPUs (Intel Xeon).", "r²SCAN single point, 2 runs (16 atoms): 14 s (3×3×3 k-mesh) and 23 s (108 k-points) on 4 vCPUs (Intel Xeon).", "r²SCAN single point with band energies (16 atoms, 3×3×3 k-mesh, bands at 35 k-points): 10 s on 16 vCPUs (Intel Xeon).", "r²SCAN single point with band energies (16 atoms, 3×3×3 k-mesh, bands at 3 k-points): 14 s on 4 vCPUs (Intel Xeon).", "r²SCAN+SOC single point with band energies (16 atoms, 3×3×3 k-mesh, with a search for the band edges over many further k-points): 17 s on 16 vCPUs (Intel Xeon).", "Together these used 17 vCPU-minutes.", "Of these, the runs added for a study of the band edges with spin–orbit coupling (methods run: r²SCAN, r²SCAN+SOC) used 11 vCPU-minutes.", "A calculation may also rest on runs that weren't added for it."]}}